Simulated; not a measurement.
{"formula": "Sr3Ga3Ge2NbO14", "space_group": "P321", "property": "Seebeck coefficient against doping and temperature", "of": {"carriers": "electrons"}, "method": {"name": "Boltzmann equation at a constant relaxation time, on HSE06's bands with spin–orbit coupling, as our own script fitted them to its levels and r²SCAN's", "program": "The DFT code and BoltzTraP2 26.3.1"}, "notes": ["BoltzTraP2 interpolated the bands from 71 k-points that symmetry leaves distinct, and misses further points near the edges by about 3 meV.", "Each mass is that of one parabolic band with as many electrons and the same conductivity or Seebeck coefficient.", "While one sign of carrier conducts, the coefficient depends on how the relaxation time changes with energy, and not on its length. The second set of values has scattering in proportion to the density of states, which in doped crystals missed measurements by more, nearly always falling short, and sometimes had the wrong sign.", "Doping only moves the Fermi level in the static crystal's bands, which is crude at 10²¹ per cm³. Phonon drag and polarons are left out, and whether the crystal can be so doped or so heated isn't calculated.", "The remaining notes are on the crystal's structure and ground state.", "In a wide-gap oxide of Ti, V, Nb, Ta, Mo or W, the gap in r²SCAN is typically 0 to 15% below the measured edge of absorption, by our tests."], "caution": "Some of these results are doubtful; see the notes after them.", "structure": {"cell": {"a": 8.39, "c": 5.12}, "sites": [["Sr", "3e", 0.4247, 0, 0], ["Ga", "3f", 0.7519, 0, 0.5], ["Ge", "2d", "1/3", "2/3", 0.4686], ["Nb", "1a", 0, 0, 0], ["O", "2d", "1/3", "2/3", 0.8034], ["O", "6g", 0.0897, 0.2183, 0.7666], ["O", "6g", 0.1587, 0.6951, 0.3201]], "relaxed_in": "r²SCAN", "starting_structure": "a calculated one from the Materials Cloud three-dimensional crystals database, as copied in the data set Massive Atomic Diversity"}, "values": {"net_doping_per_cm3": [1e+18, 1e+19, 1e+20, 1e+21], "seebeck_coefficient_microvolt_per_K": {"300 K": [-488, -294, -134, -48], "600 K": [-611, -414, -230, -84], "900 K": [-678, -480, -286, -114]}, "seebeck_coefficient_with_scattering_by_density_of_states_microvolt_per_K": {"300 K": [-414, -221, -61, -37], "600 K": [-521, -324, -141, -27], "900 K": [-592, -394, -203, -46]}, "seebeck_coefficient_by_axis_microvolt_per_K": {"a": {"300 K": [-465, -270, -98, 39], "600 K": [-550, -353, -161, 5], "900 K": [-606, -408, -212, -34]}, "c": {"300 K": [-500, -306, -149, -55], "600 K": [-632, -435, -250, -93], "900 K": [-694, -496, -302, -122]}}, "conductivity_over_relaxation_time_1e18_per_ohm_m_s": {"300 K": [0.032, 0.32, 2.8, 17], "600 K": [0.024, 0.24, 2.2, 15], "900 K": [0.017, 0.17, 1.6, 12]}, "conductivity_over_relaxation_time_by_axis_1e18_per_ohm_m_s": {"a": {"300 K": [0.017, 0.17, 1.3, 1.9], "600 K": [0.0091, 0.089, 0.73, 1.9], "900 K": [0.0048, 0.047, 0.41, 1.6]}, "c": {"300 K": [0.063, 0.62, 5.9, 48], "600 K": [0.054, 0.53, 5.1, 40], "900 K": [0.042, 0.42, 4.1, 32]}}, "fermi_level_above_the_conduction_band_bottom_eV": {"300 K": [-0.08, -0.02, 0.07, 0.22], "600 K": [-0.23, -0.11, 0.02, 0.2], "900 K": [-0.42, -0.24, -0.06, 0.16]}, "conductivity_mass_in_electron_masses": {"300 K": [0.87, 0.89, 1.0, 1.6], "600 K": [1.2, 1.2, 1.3, 1.9], "900 K": [1.6, 1.6, 1.7, 2.4]}, "seebeck_mass_in_electron_masses": {"300 K": [0.96, 0.97, 1.1, 1.6], "600 K": [1.2, 1.3, 1.3, 1.5], "900 K": [1.4, 1.4, 1.4, 1.4]}, "highest_power_factor_over_relaxation_time_1e10_W_per_m_K2_s": {"300 K": 6.0, "600 K": 14, "900 K": 18}, "doping_at_that_power_factor_per_cm3": {"300 K": 5e+20, "600 K": 3e+20, "900 K": 4e+20}, "seebeck_coefficient_at_that_power_factor_microvolt_per_K": {"300 K": -77, "600 K": -148, "900 K": -174}, "with_a_coefficient_of_at_least_100_microvolt_per_K": {"highest_power_factor_over_relaxation_time_1e10_W_per_m_K2_s": {"300 K": 5.5}, "doping_at_that_power_factor_per_cm3": {"300 K": 2e+20}, "seebeck_coefficient_at_that_power_factor_microvolt_per_K": {"300 K": -101}}, "gap_of_these_bands_eV": 5.13}, "ground_state": {"method": "r²SCAN", "program": "dft", "energy_above_hull_meV_per_atom": 0, "magnetic_order": "none"}, "notes_on_the_results": {"notes": ["The bands are r²SCAN's, corrected by a fit to HSE06's own levels at 36 k-points. Near the edges the fit misses a point that is left out of it by about 2 meV, on average.", "The bands have a gap of 5.13 eV, against a gap of 4.05 eV in r²SCAN with spin–orbit coupling.", "Within 0.3 eV of their bottom, the conduction bands have minima at Γ (one valley) and at a point near k = (0.33, 0.33, 0.39) (2 valleys, in one spin–orbit branch, 0.30 eV higher). Here k is in the reciprocal axes of the conventional cell. Valleys with a barrier of under 15 meV between them count as one. Where the coupling parts the spins, a valley that is named for a point may lie beside it.", "The values without an axis are for grains of all orientations side by side. It can conduct under 5% as well in the plane of a and b as it does at best, so the coefficient there is of little use.", "The highest power factor is sought among the dopings of 10¹⁷ to 10²¹ per cm³ that give the coefficient the carriers' own sign, and leave the Fermi level within 0.5 eV of the gap. At 300 K its coefficient is under 100 μV/K in size, so the carriers' own conduction of heat would leave a poor thermoelectric."], "on_the_method": {"known_error": "In our only tests with gaps over 1 eV in r²SCAN, on three oxides and TiCoSb, whose gaps reach 2.2 eV, it fell short of all 14 measured coefficients, typically by a third."}}, "run_times": {"this_property": ["r²SCAN+SOC single point with band energies, 6 runs (23 atoms, 36 k-points): from 17 s (bands at 6 k-points) to 1.7 min (bands at 62 k-points) on 16 vCPUs (AMD EPYC), summing to 4.3 min.", "Gaussian-process model of a hybrid's correction to the bands, 3 runs: 1 to 3 s each on 4 vCPUs, summing to 5 s.", "HSE06+SOC single point with band energies, 4 runs (23 atoms, 16 k-points, light settings): from 2.8 min (bands at 6 k-points) to 4.0 min (bands at 9 k-points) on 32 vCPUs (AMD EPYC), summing to 14 min.", "BoltzTraP2, band interpolation and Boltzmann transport (23 atoms, 40 bands, 71 irreducible k-points): 9 s on 4 vCPUs (Intel Xeon).", "BoltzTraP2, band interpolation and search for valleys (23 atoms, 40 bands, 71 irreducible k-points): 2 s on 4 vCPUs (Intel Xeon).", "Together these used 8.8 vCPU-hours."]}}